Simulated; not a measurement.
{"formula": "Rb2Ba2NpO6", "space_group": "C2/m", "property": "relaxed structure and formation energy", "method": {"name": "r²SCAN+U (U = 1 eV on Np)", "program": "dft", "known_error": "On 18 oxides and halides of Np and Pu in our tests, each left out of the fit of its elements' energies, it missed measured formation enthalpies by 0.04 eV per atom on average, but, partly against estimated enthalpies, it put some halides 0.05 to 0.27 too low."}, "notes": ["A learned potential took the relaxation's first steps, and DFT finished it. No distortion of lower symmetry was looked for, except any that an order of spins or orbitals brings, so the crystal may be unstable against one.", "The values with spin–orbit coupling rest on a further run, with no atom moved and the spins started along c. All the others leave it out.", "The hull is built from a list of measured and predicted phases of these elements, in the same method. Most of those were relaxed by a learned potential and then loosely by DFT, which in a few left the potential's cell as it was.", "The energies of the metals with a U, and of O₂, F₂ and Cl₂, each have a shift that is fitted to measured formation enthalpies.", "A label such as O1 counts that element's sites, in the structure's order.", "The formation energy is relative to bcc Rb, bcc Ba, Np's fitted energy and O₂'s fitted energy.", "Our list of phases has no other structure of this formula, so none was compared.", "The moments on neptunium are the spins alone, without the orbital moment, which opposes the spin and is usually as large or larger. The real moments on neptunium, and their order, may be quite different, or they may vanish.", "Neptunium has no stable isotope, so this crystal is radioactive.", "The formation energy isn't corrected for spin–orbit coupling.", "In our tests on NpO₂ and PuO₂, the gap in r²SCAN+U was 0.9 to 1.4 eV too narrow (against the measured gaps in McCleskey et al., J. Appl. Phys. 113, 013515, 2013).", "With spin–orbit coupling a gap in r²SCAN+U is usually too narrow, so it needn't be nearer the real one than the gap without.", "r²SCAN+U can choose the wrong magnetic order, or give one to a crystal that really has none."], "caution": "Some of these results are doubtful; see the notes after them.", "structure": {"cell": {"a": 6.685, "b": 11.103, "c": 6.847, "beta": 106.63}, "sites": [["Rb", "4g", 0, 0.1641, 0], ["Ba", "4h", 0, 0.3383, 0.5], ["Np", "2c", 0, 0, 0.5], ["O", "4i", 0.1998, 0, 0.3178], ["O", "8j", 0.1823, 0.1388, 0.6691]], "relaxed_in": "r²SCAN+U (U = 1 eV on Np)", "before_relaxation": {"source": "a calculated one from the Alexandria database", "space_group": "C2/m", "cell": {"a": 6.726, "b": 11.254, "c": 6.946, "beta": 105.62}, "sites": [["Rb", "4g", 0, 0.1592, 0], ["Ba", "4h", 0, 0.3376, 0.5], ["Np", "2c", 0, 0, 0.5], ["O", "4i", 0.2034, 0, 0.3192], ["O", "8j", 0.179, 0.1374, 0.668]]}}, "values": {"formation_energy_eV_per_atom": -2.719, "energy_above_hull_meV_per_atom": 21, "band_gap_eV": 2.99, "gap_is_direct": true, "least_direct_gap_eV": 2.99, "density_g_per_cm3": 5.31, "volume_Å3_per_atom": 22.13, "magnetic_order": "ferromagnetic", "kind_of_order_is_decided_in_this_method": false, "net_moment_μB_per_formula_unit": 1.0, "band_gap_with_spin_orbit_eV": 2.68, "dimensions_of_bonding": 3, "is_polar": false, "nearest_neighbours_Å": {"Np–O": 2.07, "Ba–O": 2.63, "Rb–O": 2.86}, "neighbours": {"Rb": "6 O (2 at 2.86, 2 at 2.88 and 2 at 3.42 Å)", "Ba": "6 O (2 at 2.63, 2 at 2.71 and 2 at 2.72 Å)", "Np": "6 O (2 at 2.07 and 4 at 2.10 Å) [NpO₆ octahedron, angles 85 to 95°]", "O1": "1 Np at 2.07 Å, 2 Ba at 2.72 Å and 2 Rb at 2.86 Å", "O2": "1 Np at 2.10 Å, 2 Ba at 2.63 and 2.71 Å and 2 Rb at 2.88 and 3.42 Å"}, "shortest_distances_of_other_pairs_Å": {"Ba–Ba": 3.59, "Rb–Rb": 3.64, "Ba–Np": 3.76, "Rb–Np": 3.88, "Rb–Ba": 3.93}, "lowest_mixture_of_other_formulas": [{"formula": "Ba3NpO6", "space_group": "P2_1/c", "share_of_atoms": 0.606, "formation_energy_eV_per_atom": -3.19, "structure_is_from": "our own calculations"}, {"formula": "Rb6NpO6", "space_group": "R-3", "share_of_atoms": 0.394, "formation_energy_eV_per_atom": -2.05, "structure_is_by_analogy": true}], "energy_above_that_mixture_meV_per_atom": 21}, "notes_on_the_results": {"notes": ["The lowest orders that were compared lie within 1 meV per magnetic atom of each other, so in this method the crystal would order only below about 10 K, if at all, unless other pairs of spins couple more strongly.", "Through its 6 O, Ba shares edges with 3 Ba and 3 Np. Through its 6 O, Np shares edges with 6 Ba. That count leaves out Rb.", "The magnetic order is undecided, since the lowest states are too close to rank with confidence.", "The gap depends on the order: in r²SCAN+U and on the same k-points, another state, with opposed spins and no net moment, has a gap that is 0.06 eV wider.", "Occupations of the f shells' natural orbitals, out of 1 for each spin, with U = 1 eV on Np: Np, majority 1.00, 0.38, 0.37, 0.35, 0.15, 0.13 × 2 and minority 0.27, 0.26, 0.24, 0.14, 0.12 × 2, 0.00. These 5f orbitals are found without spin–orbit coupling, which would mix them, so the real states are combinations of them.", "The electrons with a U may settle in several states, and this is the lowest that a search found in this cell.", "The band gap is direct, at the zone-boundary point k = (0, 1, 0). Both edges of the gap belong to the majority spin. Here k is in the reciprocal axes of the conventional cell."]}, "run_times": {"relaxation_and_ground_state": ["The learned potential PET-OMat, first guess at the structure, which DFT may not use (11 atoms): 7 s on 4 vCPUs (Intel Xeon).", "r²SCAN+U single point, 11 runs: from 9 s (11 atoms, 3×3×3 k-mesh, spin-polarised, light settings) to 41 s (22 atoms, 18 k-points, spin-polarised, light settings) on 4 vCPUs, summing to 4.1 min.", "r²SCAN+U single point, 6 runs (spin-polarised): from 9 s (22 atoms, 18 k-points, light settings) to 81 s (22 atoms, 96 k-points) on 16 vCPUs, summing to 3.6 min.", "r²SCAN+U search for the lowest filling of the orbitals, 2 runs (11 atoms, 18 k-points, spin-polarised, light settings): 9 s to 1.7 min each on 4 vCPUs.", "r²SCAN+U relaxation (11 atoms, 36 k-points, spin-polarised, 7 steps): 29 s on 16 vCPUs (AMD EPYC).", "r²SCAN+U single point with band energies, 2 runs (11 atoms, 192 k-points, spin-polarised): 30 s (bands at 11 k-points) and 58 s (bands at 87 k-points) on 16 vCPUs (Intel Xeon).", "r²SCAN+U single point with band energies (11 atoms, 3×3×3 k-mesh, bands at 13 k-points, spin-polarised): 32 s on 4 vCPUs (Intel Xeon).", "r²SCAN+U+SOC single point with band energies, 2 runs (11 atoms, 3×3×3 k-mesh): 46 s (bands at 13 k-points) and 2.2 min (with a search for the band edges over many further k-points) on 16 vCPUs (Intel Xeon).", "Together these used 2.7 vCPU-hours."]}}